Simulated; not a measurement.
{"material": "amorphous AlN", "defect": "H in place of N", "method": "These results are calculated by density functional theory, in the hybrid HSE06 unless a key names another functional. The film is modelled by 6 periodic cells, with no surface, which were chosen from 12 for a low energy and a wide gap. First the learned potential PET-MAD-S 1.6 quenched them from the melt at about 100 K/ps, with springs to keep hot anions from pairing. r²SCAN then aged each by keeping whichever of over 100 local disturbances lowered it, and r²SCAN+rVV10 relaxed it to zero stress. Plain r²SCAN then relaxed its atoms once more. Each site is a random N atom of a cell. The film only relaxes about the defect, and isn't melted or annealed with it, so an impurity that was there during growth may be bonded otherwise. Our plane-wave PAW DFT code relaxed each charge at fixed volume and spin, first in r²SCAN (500 eV) from distorted starts and from the neighbouring charges' structures, and then in HSE06 (450 eV) from the best of those, at the k-point (¼, ¼, ¼), with Γ too for the band edges. Spin–orbit coupling and zero-point motion are left out. Charged cells have Kumagai and Oba's correction, and vertical levels that of Gake et al., both in our own code, with the film's dielectric constants from perturbation theory in r²SCAN, at Γ in one to three of its cells.", "known_error": "In our tests, mostly on vacancies, H and main-group guests in oxides and nitrides, a site's thermodynamic level in HSE06 moved by 0.05 eV in VASP at the same structures (root mean square), by 0.2 in a cell four times as large, and by 0.2 with 60% more starts, which moved a mean of six sites by 0.1. Most hardly moved, and a few by 1 eV or more. Those starts moved HSE06's vertical levels by 0.4 eV, and formation energies in both HSE06 and r²SCAN by 0.2, apart from two sites in Si₃N₄. Where we compared them, HSE06's gaps of such cells lay from about 1.5 eV under measured ones (SiO₂ and AlN) to about 1 over (Nb₂O₅), so whether a level near an edge is in a real film's gap isn't settled.", "check_against_measurements": "We found no measured level of an identified defect in an amorphous nitride. In HSE06, eleven vertical levels in amorphous oxides were 0.9 eV from measured absorption, photoemission and detrapping energies (root mean square), which misses our bar of 0.6, though an absorption also has the attraction that these leave out. The error in a change was 1.2 eV, against 2.1 for predicting none. HSE06's thermodynamic levels in two silicate glasses failed against redox potentials in melts: under 80% of pairs were in order, and changes were worse than predicting none. A melt compensates each charge and these cells don't, and the errors follow the defect's charge, by about 1 eV for each unit.", "definitions": "A level is the Fermi level at which two relaxed charges are equal in energy, whatever barrier lies between them. A vertical level keeps the atoms of its first charge, and has no attraction between electron and hole. Each method's edges are its own highest filled and lowest empty levels of the same cell with nothing added. They can be tail states, and they and the film's own traps can lie on the miscoordinated atoms that a fast quench leaves. U is the level at which a charge gains an electron less that at which it loses one. It is given only at sites where every carrier is on or beside the defect, so its mean needn't be the difference of the mean levels. A carrier counts as spread if under about half of it lies in a sphere of 15 atoms' volume. So small a cell can't hold a shallow, hydrogen-like state. A state with no unpaired electron is spin-restricted. Each method has its own state of each charge, which is the lowest that it found, except that one with a spread carrier has to be 0.7 eV lower to count, and one with a carrier trapped elsewhere 0.5 eV. Charges that weren't tried can be lower, as the film itself can trap further carriers. A bond is any contact within 0.45 Å of the covalent radii's sum that no third atom bridges at over 80°. Formation energies have the Fermi level at the method's own valence edge, and exchange atoms with H₂ molecules and N₂ molecules. They leave out what the glass itself gained, where undoing the defect shows a gain. An atom's spin or share is that in its Voronoi cell.", "charges_tried": ["+2", "+1", "0", "−1"], "site": "4 of 6", "place_angstrom": [5.47, 9.42, 8.65], "bonds_of_the_N_that_was_there_in_r2scan": "Al at 1.87, Al at 1.89, Al at 1.91, Al at 1.93 Å", "the_host_cells_atoms_by_number_of_bonds_in_r2scan": {"Al": {"3": 1, "4": 46, "5": 7}, "N": {"3": 2, "4": 48, "5": 4}}, "structure_before_relaxing_made_from_the_r2scan_host": {"lattice_angstrom": [[10.64, 0.032, 0.076], [0.032, 10.43, -0.013], [0.077, -0.012, 10.576]], "positions_angstrom": {"Al1": [0.08, 3.07, 1.51], "Al2": [3.07, 3.38, 2.06], "Al3": [7.61, 7.32, 9.14], "Al4": [1.9, 0.42, 2.37], "Al5": [6.91, 9.7, 7.5], "Al6": [1.07, 4.01, 9.24], "Al7": [3.05, 5.89, 10.3], "Al8": [10.5, 1.34, 9.67], "Al9": [6.31, 9.8, 10.33], "Al10": [8.02, 2.43, 0.24], "Al11": [1.27, 5.25, 1.97], "Al12": [1.9, 6.52, 4.48], "Al13": [4.07, 3.33, 9.37], "Al14": [9.0, 4.56, 8.73], "Al15": [5.57, 10.04, 2.49], "Al16": [0.2, 6.33, 6.88], "Al17": [3.34, 9.03, 0.44], "Al18": [6.84, 1.03, 5.59], "Al19": [6.19, 1.98, 8.67], "Al20": [9.83, 1.32, 5.18], "Al21": [0.32, 9.42, 4.92], "Al22": [7.14, 7.57, 1.67], "Al23": [8.48, 9.58, 3.5], "Al24": [8.55, 4.41, 5.58], "Al25": [6.03, 8.56, 4.52], "Al26": [3.07, 5.5, 7.19], "Al27": [9.64, 6.77, 3.81], "Al28": [3.93, 2.73, 6.53], "Al29": [3.9, 0.07, 8.43], "Al30": [5.58, 2.26, 0.91], "Al31": [10.1, 0.77, 2.19], "Al32": [7.27, 4.97, 2.44], "Al33": [9.98, 9.31, 7.76], "Al34": [0.58, 8.18, 1.86], "Al35": [7.62, 2.28, 3.06], "Al36": [5.61, 3.94, 4.78], "Al37": [4.65, 7.67, 8.6], "Al38": [6.13, 4.9, 7.8], "Al39": [1.31, 8.48, 9.44], "Al40": [6.55, 5.11, 10.47], "Al41": [1.56, 1.09, 7.09], "Al42": [4.76, 6.52, 5.56], "Al43": [9.36, 9.02, 0.22], "Al44": [3.12, 8.49, 3.56], "Al45": [0.72, 3.85, 6.39], "Al46": [4.42, 5.67, 2.53], "Al47": [8.21, 7.48, 5.93], "Al48": [4.45, 10.44, 5.56], "Al49": [2.36, 1.4, 10.29], "Al50": [4.65, 2.03, 3.53], "Al51": [9.65, 6.08, 0.57], "Al52": [1.67, 2.32, 4.13], "Al53": [2.36, 8.47, 6.65], "Al54": [8.63, 2.49, 7.47], "N55": [3.01, 5.25, 1.38], "N56": [9.71, 9.47, 2.03], "N57": [10.6, 0.18, 6.51], "N58": [4.95, 9.48, 0.95], "N59": [7.79, 4.22, 7.28], "N60": [4.72, 4.62, 6.38], "N61": [1.64, 5.47, 5.97], "N62": [10.68, 4.83, 8.02], "N63": [0.83, 1.36, 0.94], "N64": [3.75, 7.24, 6.98], "N65": [3.74, 6.7, 3.94], "N66": [1.8, 8.37, 4.89], "N67": [5.96, 6.11, 1.59], "N68": [8.29, 8.37, 7.62], "N69": [3.0, 1.65, 3.05], "N70": [4.53, 3.91, 3.27], "N71": [0.29, 4.58, 0.42], "N72": [9.78, 2.97, 5.95], "N73": [6.18, 9.81, 5.86], "N74": [5.14, 1.95, 5.31], "N75": [9.07, 2.22, 1.83], "N76": [2.22, 9.07, 2.0], "N77": [7.67, 8.48, 10.61], "N78": [9.43, 6.05, 5.59], "N79": [1.22, 3.64, 2.88], "N80": [6.49, 6.97, 5.33], "N81": [6.93, 3.66, 1.12], "N82": [2.08, 2.57, 5.98], "N83": [2.85, 4.7, 8.9], "N84": [5.98, 6.44, 8.87], "N85": [4.34, 1.9, 8.16], "N86": [7.38, 3.95, 4.11], "N87": [0.79, 7.99, 7.64], "N88": [1.35, 2.11, 8.81], "N89": [9.18, 2.68, 9.31], "N90": [6.01, 1.41, 2.54], "N91": [8.37, 5.76, 9.91], "N92": [7.35, 1.2, 7.38], "N93": [10.2, 10.01, 9.45], "N94": [0.72, 6.65, 3.0], "N95": [8.64, 6.3, 2.25], "N96": [5.84, 3.79, 9.25], "N97": [2.64, 10.11, 9.72], "N98": [0.48, 0.73, 3.77], "N99": [3.13, 7.59, 9.82], "N100": [10.71, 7.64, 0.24], "N101": [6.7, 1.21, 10.29], "N102": [3.04, 10.24, 6.79], "N103": [3.68, 2.52, 0.43], "N104": [9.35, 8.5, 4.69], "N105": [8.22, 0.94, 4.32], "N106": [6.93, 8.87, 2.96], "N107": [4.47, 9.58, 3.95], "H108": [5.47, 9.42, 8.65]}}, "gap_in_hse06_ev": 3.6, "gap_in_r2scan_ev": 2.86, "levels": [{"charges": "+2/+1", "above_valence_edge_in_hse06_ev": 1.61, "below_conduction_edge_in_hse06_ev": 2.0, "above_valence_edge_in_r2scan_ev": 0.95, "notes_on_hse06": ["Here the spin changes on the atoms beside the H, and hardly on the H itself."]}, {"charges": "+1/0", "above_valence_edge_in_hse06_ev": 1.95, "below_conduction_edge_in_hse06_ev": 1.65, "above_valence_edge_in_r2scan_ev": 1.45, "notes_on_hse06": ["Here the spin changes on the atoms beside the H, and hardly on the H itself."]}, {"charges": "0/−1", "above_valence_edge_in_hse06_ev": 3.69, "below_conduction_edge_in_hse06_ev": -0.09, "above_valence_edge_in_r2scan_ev": 3.06, "notes_on_hse06": ["Here it lies above the conduction edge, so charge −1 is at best metastable.", "Here the spin changes on the atoms beside the H, and hardly on the H itself."]}], "vertical_levels": [{"from_charge": "+2", "to_charge": "+1", "above_valence_edge_in_hse06_ev": 3.08, "below_conduction_edge_in_hse06_ev": 0.52}, {"from_charge": "+1", "to_charge": "+2", "above_valence_edge_in_hse06_ev": 0.26, "below_conduction_edge_in_hse06_ev": 3.34}, {"from_charge": "+1", "to_charge": "0", "above_valence_edge_in_hse06_ev": 3.02, "below_conduction_edge_in_hse06_ev": 0.59}, {"from_charge": "−1", "to_charge": "0", "above_valence_edge_in_hse06_ev": 2.86, "below_conduction_edge_in_hse06_ev": 0.75}], "u_by_charge_in_hse06_ev": {"+1": 0.34, "0": 1.74}, "gained_by_the_glass_itself_in_hse06_ev": 0.15, "gained_by_the_glass_itself_in_r2scan_ev": 0.15, "states_in_hse06": [{"charge": "+2", "unpaired_electrons": 0, "lowest_of_the_charges_tried_at_fermi_levels": "below 1.61 eV", "formation_energy_in_hse06_ev": 0.96, "formation_energy_in_r2scan_ev": 2.38, "correction_included_in_hse06_ev": 0.67, "bonds_of_the_added_H": "Al at 1.82, Al at 1.84 Å", "other_minima": [{"uncorrected_energy_over_this_in_hse06_ev": 0.06, "unpaired_electrons": 0}], "unpaired_electrons_tried_in_either_method": [0], "starts": {"HSE06": 2, "r²SCAN": 10}, "largest_force_ev_per_angstrom": 0.015, "relaxed_positions_of_atoms_that_moved_over_0.15_angstrom": {"Al5": [7.1, 9.78, 7.46], "Al7": [2.58, 5.8, 10.39], "Al9": [6.45, 9.93, 10.37], "Al22": [6.55, 7.87, 1.45], "Al29": [3.76, 0.32, 8.4], "Al37": [4.37, 7.26, 8.69], "Al39": [1.19, 8.35, 9.46], "N58": [5.15, 9.17, 0.93], "N71": [0.44, 4.59, 0.35], "N93": [10.35, 9.89, 9.48], "N95": [8.92, 5.94, 2.33], "N97": [2.96, 10.21, 9.85], "N99": [2.98, 7.53, 9.9], "H108": [5.76, 9.67, 8.68]}}, {"charge": "+1", "unpaired_electrons": 1, "carriers": "on or beside the defect", "lowest_of_the_charges_tried_at_fermi_levels": "above 1.61 eV and below 1.95 eV", "formation_energy_in_hse06_ev": 2.57, "formation_energy_in_r2scan_ev": 3.33, "correction_included_in_hse06_ev": 0.14, "bonds_of_the_added_H": "Al at 1.73, Al at 1.76 Å", "shortest_new_or_shortened_unbridged_contacts_between_the_films_cations": ["Al5–Al9 at 2.87 Å"], "atoms_with_most_spin": [{"atom": "Al5", "spin": 0.31, "from_the_added_atom_angstrom": 2.5, "bonds": "N at 1.83, N at 1.89, N at 1.93, Al at 2.87 Å"}, {"atom": "Al9", "spin": 0.21, "from_the_added_atom_angstrom": 2.5, "bonds": "N at 1.79, N at 1.85, N at 1.87, Al at 2.87 Å"}, {"atom": "H108", "spin": 0.13}], "unpaired_electrons_tried_in_either_method": [1], "starts": {"HSE06": 1, "r²SCAN": 18}, "largest_force_ev_per_angstrom": 0.018, "relaxed_positions_of_atoms_that_moved_over_0.15_angstrom": {"Al5": [7.13, 9.8, 7.56], "Al9": [6.54, 9.88, 10.37], "Al29": [3.74, 0.1, 8.41], "Al37": [4.49, 7.54, 8.59], "N58": [5.04, 9.52, 0.8], "N73": [6.13, 9.8, 6.03], "H108": [4.93, 9.24, 8.51]}}, {"charge": "0", "unpaired_electrons": 0, "carriers": "on or beside the defect", "lowest_of_the_charges_tried_at_fermi_levels": "above 1.95 eV", "formation_energy_in_hse06_ev": 4.52, "formation_energy_in_r2scan_ev": 4.79, "bonds_of_the_added_H": "Al at 1.62, Al at 1.67 Å", "shortest_new_or_shortened_unbridged_contacts_between_the_films_cations": ["Al5–Al9 at 2.59 Å"], "unpaired_electrons_tried_in_either_method": [0, 2], "starts": {"HSE06": 1, "r²SCAN": 23}, "largest_force_ev_per_angstrom": 0.021, "relaxed_positions_of_atoms_that_moved_over_0.15_angstrom": {"Al5": [7.02, 9.81, 7.63], "Al7": [2.75, 5.8, 10.34], "Al9": [6.51, 9.93, 10.17], "Al22": [6.53, 7.91, 1.42], "Al37": [4.41, 7.45, 8.61], "N58": [5.16, 9.25, 0.86], "N73": [6.11, 9.81, 6.02], "N95": [8.91, 5.97, 2.33], "N99": [3.02, 7.51, 9.88], "H108": [4.68, 9.03, 8.39]}}, {"charge": "−1", "unpaired_electrons": 1, "carriers": "on or beside the defect", "formation_energy_in_hse06_ev": 8.22, "formation_energy_in_r2scan_ev": 7.84, "correction_included_in_hse06_ev": 0.19, "bonds_of_the_added_H": "Al at 1.59, Al at 1.72 Å", "shortest_new_or_shortened_unbridged_contacts_between_the_films_cations": ["Al5–Al9 at 2.53 Å"], "atoms_with_most_spin": [{"atom": "Al29", "spin": 0.23, "from_the_added_atom_angstrom": 1.7, "bonds": "H at 1.72, N at 1.89, N at 1.89, N at 1.94 Å"}, {"atom": "Al5", "spin": 0.11, "from_the_added_atom_angstrom": 2.5, "bonds": "N at 1.86, N at 1.99, N at 2.01, Al at 2.53 Å"}], "unpaired_electrons_tried_in_either_method": [1], "starts": {"HSE06": 1, "r²SCAN": 28}, "largest_force_ev_per_angstrom": 0.018, "relaxed_positions_of_atoms_that_moved_over_0.15_angstrom": {"Al5": [7.0, 9.76, 7.64], "Al7": [2.72, 5.81, 10.35], "Al9": [6.47, 9.9, 10.12], "Al19": [6.12, 1.84, 8.69], "Al22": [6.53, 7.91, 1.42], "Al37": [4.45, 7.44, 8.63], "N58": [5.16, 9.23, 0.86], "N73": [6.12, 9.79, 6.01], "N95": [8.93, 5.95, 2.33], "N99": [3.03, 7.51, 9.89], "H108": [4.76, 8.99, 8.46]}}]}